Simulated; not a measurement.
{"formula": "Ti8WGa2", "space_group": "C2/m", "property": "plasma frequency and Fermi velocity", "method": {"name": "r²SCAN", "program": "The DFT code and BoltzTraP2 26.3.1", "known_error": "In our tests on 28 metals, its plasma frequencies missed the measured ones by 13% in the median and were mostly too high, most of all in the magnets Fe and FeSn, at 1.7 and 2.6 times the measured."}, "notes": ["BoltzTraP2 interpolated the bands from 3255 irreducible k-points. The sums over the Fermi surface are at 300 K, without spin–orbit coupling. The plasma frequency is Drude's, unscreened. All electrons are taken to have one mean free path λ, which isn't calculated. Correlations that make electrons heavier are left out.", "These are the figures of the magnetic order that is given, and can change much with that order.", "The remaining notes are on the crystal's structure and ground state.", "r²SCAN can give a metal moments that are too large, or that the real one lacks, and can choose the wrong order."], "values": {"plasma_frequency_eV": 1.53, "rms_fermi_velocity_1e5_m_per_s": 1.35, "resistivity_times_mean_free_path_1e-16_ohm_m2": 30.6, "lowest_plasma_frequency_eV": 1.31, "highest_plasma_frequency_eV": 1.75, "resistivity_times_mean_free_path_along_best_axis_1e-16_ohm_m2": 24.2, "resistivity_times_mean_free_path_along_worst_axis_1e-16_ohm_m2": 38.8}, "structure": {"cell": {"a": 13.207, "b": 4.53, "c": 7.162, "beta": 122.13}, "sites": [["Ti", "4i", 0.0908, 0, 0.4454], ["Ti", "4i", 0.1768, 0, 0.9081], ["Ti", "4i", 0.3686, 0, 0.8222], ["Ti", "4i", 0.4493, 0, 0.2709], ["W", "2a", 0, 0, 0], ["Ga", "4i", 0.2727, 0, 0.3512]], "relaxed_in": "r²SCAN", "starting_structure": "a calculated one from the Alexandria database"}, "ground_state": {"method": "r²SCAN", "program": "dft", "energy_above_hull_meV_per_atom": 54, "magnetic_order": "antiferromagnetic"}, "notes_on_the_results": {"notes": ["The plasma frequency is 1.75 eV at 10° from a, 1.50 at 10° from the normal to the ab plane and 1.31 along b, with a root mean square of 1.53. On their own k-mesh, these sums have 0.81 states per eV and atom at the Fermi level.", "The resistivity times λ is 24.2 × 10⁻¹⁶ Ω m² at 14° from a, 32.3 at 14° from the normal to the ab plane and 38.8 along b, with a harmonic mean of 30.6."]}, "run_times": {"this_property": ["r²SCAN single point with band energies, 18 runs (22 atoms, 288 k-points, spin-polarised): from 81 s (bands at 64 k-points) to 3.5 min (bands at 320 k-points) on 16 vCPUs, summing to 43 min.", "BoltzTraP2, band interpolation and Boltzmann transport, 4 runs (22 atoms, 28 bands): from 6 s (64 irreducible k-points) to 11 s (1,155 irreducible k-points) on 4 vCPUs (AMD EPYC), summing to 30 s.", "BoltzTraP2, band interpolation and Boltzmann transport (22 atoms, 28 bands, 3,255 irreducible k-points): 33 s on 32 vCPUs (Intel Xeon).", "Together these used 12 vCPU-hours."]}}